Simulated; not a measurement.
{"formula": "Co3Al2Si3O12", "space_group": "Ia-3d", "property": "the elastic constants, and the bulk, shear and Young's moduli", "method": {"name": "small strains, starting from the crystal as relaxed in rVV10", "program": "VASP 6.6.1", "run_in": "rVV10", "as_run": ["VASP strained the relaxed crystal, in rVV10."], "in_general": "The cell is strained slightly along each independent direction, its atoms are relaxed, and the elastic constants are read from the stresses, in the ground state's own method and magnetic order. The moduli are Hill's means for a dense polycrystal at 0 K. They say how a perfect crystal gives at first, and nothing of when it yields or breaks. Our DFT code, VASP or ABINIT gives the forces and stresses, and our own scripts fit the constants to them. Outside our DFT code they also relax the atoms, and they correct VASP's stress for its cutoff."}, "notes": ["VASP strained the relaxed crystal, in rVV10."], "structure": {"cell": {"a": 11.58}, "sites": [["Co", "24c", 0.125, 0, 0.25], ["Al", "16a", 0, 0, 0], ["Si", "24d", 0.375, 0, 0.25], ["O", "96h", 0.0337, 0.0517, 0.6528]], "relaxed_in": "rVV10", "starting_structure": "a measured one from the Crystallography Open Database"}, "values": {"bulk_modulus_in_GPa": 170, "shear_modulus_in_GPa": 84, "Young's_modulus_in_GPa": 217}, "notes_on_the_results": {"notes": ["Elastic constants in GPa (atoms relaxed under strains of about 1%): C₁₁ = 288, C₁₂ = 111, C₄₄ = 81.6.", "A polycrystal, by Hill's mean: bulk modulus 170 GPa, shear modulus 84.2 GPa, Young's modulus 217 GPa, Poisson's ratio 0.29."]}, "run_times": {"this_calculation": ["The learned potential PET-OMat, finite-difference Hessian to precondition DFT's relaxation, 3 runs (80 atoms): 19 to 34 s each on 4 vCPUs (AMD EPYC), summing to 86 s.", "VASP, rVV10 relaxation in a fixed cell for the elastic constants, 3 runs (80 atoms, 3×3×3 k-mesh, spin-polarised): from 32 min (2 steps) to 2.2 h (6 steps) on 32 vCPUs, summing to 4.7 h.", "Together these used 151 vCPU-hours."]}}